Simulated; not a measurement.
{"formula": "Na3As", "space_group": "P6_3/mmc", "property": "surface energy and band edges", "of": {"face": "(1 0 -1 1)", "termination": "Na, with 2 Na at 0.65 Å beneath it as cut"}, "method": {"name": "r²SCAN on a slab, with HSE06 for the band edges that are marked so", "program": "dft", "known_error": "In our tests on ten faces, ionisation energies were on average 0.4 eV off in HSE06 and 0.8 in r²SCAN, and up to 1.1 and 1.7 too low (MgO), and seven faces' affinities 0.3 and 0.4 eV off on average, and up to 0.9 and 1.2; the surface energy is untested."}, "notes": ["The band edges are the crystal's own, and leave out the face's states in the gap.", "The cut breaks 15.9 Na–As (2.91 to 3.28 Å) bonds per nm², for the two new faces together.", "The slab is bare and stoichiometric. A learned potential (PET-OMat) chose its cut and starting positions, from which r²SCAN relaxed it, with its middle held. A reconstruction may have been missed."], "structure": {"cell": {"a": 5.04, "c": 8.976}, "sites": [["Na", "2b", 0, 0, 0.25], ["Na", "4f", "1/3", "2/3", 0.5808], ["As", "2c", "1/3", "2/3", 0.25]], "relaxed_in": "r²SCAN", "starting_structure": "a calculated one from the Materials Project", "slab": {"atoms": 40, "thickness_A": 19.6, "surface_cell": {"a": 5.04, "b": 10.29, "gamma": 75.8}}}, "values": {"surface_energy_J_per_m2": 0.43, "ionisation_energy_eV": 2.72, "electron_affinity_eV": 2.04, "ionisation_energy_hse06_eV": 2.87, "electron_affinity_hse06_eV": 2.13, "gap_at_face_eV": 0.46, "filled_surface_states_above_valence_top_eV": 0.11, "empty_surface_states_below_conduction_bottom_eV": 0.11, "tensile_surface_stress_averaged_over_directions_N_per_m": 0.3, "outer_atoms_move_out_from_slab_middle_A": {"Na": -0.36}}, "ground_state": {"method": "r²SCAN", "program": "dft", "energy_above_hull_meV_per_atom": 0, "magnetic_order": "none"}, "notes_on_the_results": {"notes": ["The remaining notes are on the crystal's structure and ground state.", "At its size, the gap in r²SCAN is typically 20 to 40% too narrow, by our tests, and can be under half the real one."]}, "run_times": {"this_property": ["The learned potential PET-OMat, first guess at the structure, which DFT may not use (8 atoms): 10 s on 4 vCPUs (Intel Xeon).", "The learned potential PET-OMat, screening and relaxations of candidate slabs, 3 runs (at most 128 atoms): from 22 s (1 face) to 4.8 min (13 faces) on 16 vCPUs, summing to 6.0 min.", "r²SCAN relaxation in a fixed cell, 6 runs (cell with vacuum): from 10 s (16 atoms, 25 k-points, 3 steps) to 72 s (40 atoms, 15 k-points, 5 steps) on 16 vCPUs (Intel Xeon), summing to 3.3 min.", "r²SCAN single point, 9 runs: from 9 s (8 atoms, 144 k-points) to 52 s (24 atoms, 24 k-points, cell with vacuum) on 4 vCPUs (Intel Xeon), summing to 4.4 min.", "r²SCAN single point, 3 runs (cell with vacuum): from 13 s (24 atoms, 18 k-points) to 58 s (40 atoms, 24 k-points) on 16 vCPUs (Intel Xeon), summing to 2.0 min.", "r²SCAN single point with band energies, 3 runs (cell with vacuum): from 9 s (24 atoms, 36 k-points, bands at 12 k-points) to 1.7 min (40 atoms, 18 k-points, bands at 18 k-points) on 16 vCPUs (Intel Xeon), summing to 3.3 min.", "r²SCAN single point with band energies, 2 runs (8 atoms, bands at 1 k-point): 5 s (144 k-points) and 7 s (81 k-points) on 4 vCPUs (Intel Xeon).", "HSE06 single point with band energies (8 atoms, 81 k-points, bands at 1 k-point): 15 s on 16 vCPUs (Intel Xeon).", "HSE06 single point, 3 runs (cell with vacuum): from 32 s (16 atoms, 16 k-points) to 1.8 min (24 atoms, 8 k-points) on 16 vCPUs (Intel Xeon), summing to 3.8 min.", "Together these used 5.3 vCPU-hours.", "These runs were for 3 cuts of its faces together."]}}